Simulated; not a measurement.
{"formula": "Ta6VPd", "space_group": "I4/mmm", "property": "magnetic moments under pressure", "method": {"name": "r²SCAN, from cells of slightly less and more volume with the shape and atoms relaxed, at 0 K", "program": "dft", "known_error": "In our tests of r²SCAN on three strongly magnetic metals, the net moment's fall with pressure was within 12% of the measured one in two of them, but three times too small in YFe₂, and in 29 crystals whose d ln m/d ln V was 1 or more, another meta-GGA found no magnetic order in half, and typically differed by a factor of two in the rest."}, "notes": ["The values leave out spin–orbit coupling."], "caution": "The crystal's structure or ground state is in some doubt; see the notes after the results.", "structure": {"cell": {"a": 4.584, "c": 12.991}, "sites": [["Ta", "4e", 0, 0, 0.2453], ["Ta", "8g", 0, 0.5, 0.1227], ["V", "2a", 0, 0, 0], ["Pd", "2b", 0, 0, 0.5]], "relaxed_in": "r²SCAN", "starting_structure": "a calculated one from the Alexandria database"}, "values": {"log_moment_slope_with_log_volume": 10.2, "hydrostatic_bulk_modulus_GPa": 197}, "ground_state": {"method": "r²SCAN", "program": "dft", "energy_above_hull_meV_per_atom": 71, "magnetic_order": "antiferromagnetic"}, "notes_on_the_results": {"notes": ["With 2% less and more volume (steps of 0.02 in ln V), and the shape and atoms relaxed, in the same magnetic order, the pressure changes by +4.12 and −3.77 GPa, which is a bulk modulus of 197 GPa. Each 1% of volume changes a by 0.37% and c by 0.26%.", "The integral of the spin density's size, which is 0.14 μB per atom, changes by −20.70% when squeezed and by +20.10% when stretched, so d ln m/d ln V is 10.20.", "The remaining notes are on the crystal's structure and ground state.", "Only some starts reach its moments, and DFT often gives such a metal moments that the real one lacks, so this one's may not be real."]}, "run_times": {"this_property": ["r²SCAN relaxation in a fixed cell, 7 runs (16 atoms, 320 k-points, spin-polarised): from 33 s (2 steps) to 98 s (3 steps) on 16 vCPUs, summing to 7.1 min."]}}